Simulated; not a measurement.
{"material": "amorphous Si₈₁La₁₉ oxynitride with 16% N", "family": "silicate glasses and oxynitrides", "design": {"base": "Si", "second": "La", "second_percent": 19, "third": null, "third_percent": 0, "fourth": null, "fourth_percent": 0, "nitrogen": 16}, "nominal_atomic_percent": {"La": 6.87, "N": 10.21, "O": 53.61, "Si": 29.31}, "method": "The learned potential PET-MAD-S 1.6 cooled 6 melts of about 101 atoms (starting temperature 3800 to 4400 K) at 83 to 97 K/ps, with its pressure corrected to DFT's, to 45% of their starting temperature, and then to 300 K in a few ps. r²SCAN+rVV10 then relaxed each glass's atoms and volume at 0 K. Springs kept the hot anions from pairing. So fast a quench leaves more disorder than a real glass has, and the composition may really crystallise or unmix. VASP then calculated the cells in r²SCAN+rVV10 at one k-point, without spin. A cell counts as relaxed if no force is over 0.15 eV/Å. A learned potential proposes how the ions follow a strain or a field, and directions in which it slides are pinned. That can leave one cell's modulus a fifth too high. The moduli are Voigt's averages, an upper bound. Neighbours are counted within 1.32 times the cation's usual distance to its three nearest anions, and their means are over the cations. The mean bond length averages each kind of bond's median. The formation energy is from the elements' crystals and molecules, whose runs had their own cutoff and k-meshes, with no correction. ε∞ and the Born charges are plain r²SCAN's. The spectrum is VASP's r²SCAN+U, with a U of 3 eV on La's 4f shell, in Dudarev's form. It is of independent electrons on a 2×2×2 mesh, with the empty bands raised by HSE06's shift from r²SCAN+U's levels. Tauc's line is fitted where α is 30,000 to 200,000 per cm, and no gap is given where it ends well below the cells' lowest transitions. The index is at 633 nm, from ε∞ in a finite field, with that spectrum's dispersion.", "check_against_measurements": {"summary": "Against measurements on dense films and bulk glasses of oxides and oxynitrides, this method's mean error, and its root-mean-square error in a change, were: density 1% low and 5% (45 cases); Young's modulus 18% low and 21% (29 cases); index 1% high and 3% (34 cases); dielectric constant κ 3% low and 37% (76 cases); Tauc gap 13% low and 23% (31 cases, and 1 with no value). Over amorphous materials of all sorts, they were 1% high and 2% for 50 bond lengths, and 1% high and 13% for 53 coordination numbers. No formation energy or thermal conductivity was compared. Those cases had no U on La, so the Tauc gap and the index with it haven't been compared with measurements.", "properties": {"density": {"bar": "met", "least_change_taken_as_resolved": "12%"}, "Young's modulus": {"bar": "missed, with an error in a change of 21% (23% among films), against a bar of 11% and 64% for predicting no change", "least_change_taken_as_resolved": "26%"}, "refractive index": {"bar": "missed, with an error in a change of 4.1% among films, against a bar of 3.5% and 19% for predicting no change", "least_change_taken_as_resolved": "7%"}, "dielectric constant κ": {"bar": "missed, with an error in a change of 37% (45% among films), against a bar of 15% and 90% for predicting no change", "least_change_taken_as_resolved": "57%"}, "Tauc gap": {"bar": "missed, with an error in a change of 23%, against a bar of 9% and 39% for predicting no change", "least_change_taken_as_resolved": "26%"}, "mean bond length": {"bar": "missed, with an error in a change of 2.7% among films, against a bar of 2% and 22% for predicting no change", "least_change_taken_as_resolved": "4%"}, "mean coordination number": {"bar": "missed, with an error in a change of 13% (15% among films), against a bar of 10% and 69% for predicting no change", "least_change_taken_as_resolved": "17%"}}}, "density_g_per_cm3": {"mean": 3.3, "standard_error": 0.033, "cells": 6}, "youngs_modulus_gpa": {"mean": 81.466, "standard_error": 2.808, "cells": 6}, "refractive_index": {"mean": 1.688, "standard_error": 0.011, "cells": 4}, "static_dielectric_constant": {"mean": 8.495, "standard_error": 0.814, "cells": 4}, "tauc_gap_ev": {"mean": 5.077, "standard_error": 0.11, "cells": 4}, "mean_coordination": {"mean": 4.493, "standard_error": 0.053, "cells": 6}, "mean_bond_length_angstrom": {"mean": 1.895, "standard_error": 0.013, "cells": 6}, "formation_energy_ev_per_atom": {"mean": -2.778, "standard_error": 0.009, "cells": 6}, "reuss_lower_bound_on_youngs_modulus_gpa": 71.46, "neighbours": {"La": {"N": {"number": 0.881, "median_distance_angstrom": 2.53}, "O": {"number": 5.667, "median_distance_angstrom": 2.536}}, "N": {"La": {"number": 0.597, "median_distance_angstrom": 2.53}, "Si": {"number": 2.435, "median_distance_angstrom": 1.7}}, "O": {"La": {"number": 0.735, "median_distance_angstrom": 2.536}, "Si": {"number": 1.722, "median_distance_angstrom": 1.632}}, "Si": {"N": {"number": 0.853, "median_distance_angstrom": 1.7}, "O": {"number": 3.153, "median_distance_angstrom": 1.632}}}, "spectrum": {"note": "Near and below the gap it includes the defect states that so fast a quench leaves.", "photon_energy_ev": [4.1, 4.6, 5.1, 5.6, 6.1, 6.6, 7.1, 7.6, 8.1], "epsilon_2": [0.0, 0.004, 0.024, 0.085, 0.232, 0.464, 0.66, 1.036, 1.476]}, "notes_on_the_results": {"remarks": ["HSE06's highest filled and lowest empty levels at Γ, which may be a defect's, lie 4.26, 4.96, 4.69, 3.91 eV apart in the cells. It puts the six levels on each side of the gap 1.02 eV further apart, on average, than r²SCAN+U does.", "Tauc's line is fitted to the cells' mean r²SCAN+U spectrum of independent electrons, raised by that much, where α is 30,000 to 200,000 cm⁻¹. α first reaches 10,000 cm⁻¹ at 5.55 eV and 100,000 cm⁻¹ at 6.90 eV.", "The cells' own indices are 1.692, 1.672, 1.716, 1.672, and those cells' mean density is 3.291 g/cm³."]}, "run_times": ["melt and quench on the learned potential PET-MAD-S 1.6 (with VASP's single points, to correct its pressure), 6 runs (97 to 102 atoms): 3,590 to 5,807 s each on 4 vCPUs (Intel Xeon).", "r²SCAN+rVV10 relaxation in VASP, 6 runs (97 to 102 atoms): 277 to 2,069 s each on 16 vCPUs (AMD EPYC, Intel Xeon).", "r²SCAN response to a field in VASP, 4 runs (97 to 102 atoms): 1,862 to 2,628 s each on 16 vCPUs (AMD EPYC, Intel Xeon).", "r²SCAN+rVV10 force constants in VASP, 4 runs (97 to 102 atoms): 566 to 1,679 s each on 16 vCPUs (AMD EPYC, Intel Xeon).", "r²SCAN+rVV10 elastic constants in VASP, 6 runs (97 to 102 atoms): 748 to 1,309 s each on 16 vCPUs (AMD EPYC, Intel Xeon).", "HSE06 levels in VASP, 4 runs (97 to 102 atoms): 173 to 858 s each on 16 vCPUs (AMD EPYC).", "r²SCAN response to a field in VASP (again, by damped steps, as the Born charges had missed their sum rule), 2 runs (97 to 100 atoms): 2,984 to 4,920 s each on 16 vCPUs (AMD EPYC).", "r²SCAN+U levels in VASP, 4 runs (97 to 102 atoms): 159 to 237 s each on 4 vCPUs (AMD EPYC).", "r²SCAN+U optical spectrum in VASP, 4 runs (97 to 102 atoms): 577 to 1,267 s each on 16 vCPUs (AMD EPYC)."]}